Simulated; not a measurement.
{"formula": "C22H26Br2N2O2", "space_group": "P-1", "property": "refractive index and optical absorption", "method": {"name": "r²SCAN+rVV10 by independent particles, moved to HSE06's gap, without excitons, local fields, phonons or spin–orbit coupling", "program": "dft", "known_error": "In our tests on three crystals of molecules or rare-gas atoms the refractive index was 6 to 9% too high, partly because their relaxed cells are denser than the measured ones."}, "notes": ["Local fields, which are strong in a molecule or a molecular ion, would lower the index most along its bonds, and can halve the birefringence, though they hardly changed a carbonate's.", "The onsets rest on HSE06's gap, which is too narrow in such crystals, and leave out excitons, which lower a real edge and so take back much of that error, or reverse it. In our two tests, that gap lay 0.3 and 0.4 eV above the measured edge of absorption.", "Coordinates of k are in the reciprocal axes of the conventional cell.", "The remaining notes are on the crystal's structure and ground state.", "In a crystal of molecules, the gap in r²SCAN+rVV10 was typically 35 to 45% narrower than by G₀W₀ in our tests."], "values": {"refractive_index_at_long_wavelengths": 1.79, "electronic_permittivity": 3.22, "refractive_index_at_589_nm": 1.85, "refractive_index_at_589_nm_by_polarisation": {"at 32° from c": 1.59, "at 27° from a": 1.87, "at 58° from c": 2.06}, "birefringence_at_long_wavelengths": 0.411, "birefringence_at_589_nm": 0.47, "abbe_number": 18, "onset_of_direct_absorption_at_1_per_μm_eV": 3.71, "onset_above_band_gap_eV": 0.07, "onset_of_direct_absorption_at_10_per_μm_eV": 3.9, "direct_absorption_at_589_nm_per_μm": 0, "efficiency_of_an_ideal_solar_cell_0.5_μm_thick_by_direct_absorption_percent": 0.5}, "structure": {"cell": {"a": 7.958, "b": 8.223, "c": 9.282, "alpha": 66.04, "beta": 66.67, "gamma": 88.84}, "sites": [["C", "2i", 0.0194, 0.306, 0.4415], ["C", "2i", 0.0389, 0.1467, 0.5645], ["C", "2i", 0.1208, 0.9639, 0.2761], ["C", "2i", 0.1728, 0.4089, 0.2892], ["C", "2i", 0.2145, 0.0909, 0.5293], ["C", "2i", 0.2702, 0.2092, 1.0013], ["C", "2i", 0.302, 0.1443, 0.8614], ["C", "2i", 0.3466, 0.3569, 0.2556], ["C", "2i", 0.3671, 0.1972, 0.3738], ["C", "2i", 0.4173, 0.4424, 0.5852], ["C", "2i", 0.4638, 0.265, 0.6895], ["H", "2i", 0.1161, 0.6539, 0.5335], ["H", "2i", 0.1088, 0.8852, 0.7466], ["H", "2i", 0.175, 0.1395, 0.8426], ["H", "2i", 0.2563, 0.9225, 0.2608], ["H", "2i", 0.2527, 0.3509, 0.9542], ["H", "2i", 0.302, 0.4134, 0.558], ["H", "2i", 0.3288, 0.0054, 0.9091], ["H", "2i", 0.393, 0.1984, 0.0293], ["H", "2i", 0.3683, 0.52, 0.6618], ["H", "2i", 0.4202, 0.7051, 0.2843], ["H", "2i", 0.4665, 0.4398, 0.1369], ["H", "2i", 0.5015, 0.1545, 0.3488], ["H", "2i", 0.4863, 0.8083, 0.3911], ["O", "2i", 0.2359, 0.9372, 0.6423], ["N", "2i", 0.1048, 0.1061, 0.1585], ["Br", "2i", 0.1456, 0.6224, 0.1186]], "relaxed_in": "r²SCAN+rVV10", "starting_structure": "a measured one from the Crystallography Open Database"}, "ground_state": {"method": "r²SCAN+rVV10", "program": "dft", "energy_above_hull_meV_per_atom": 205, "magnetic_order": "none"}, "notes_on_the_results": {"notes": ["Every transition is moved up by 0.79 eV, which makes the least direct gap 3.71 eV, as in HSE06. The band gap in HSE06 is 3.65 eV, and without phonons nothing is absorbed between the two.", "The transition across r²SCAN+rVV10's least direct gap, at a point near k = (0.23, 0.35, 0.1), is weak: its Kane energy 2|p|²/m is 0.11 eV, as a mean over polarisations. The first transition at that point whose mean Kane energy is 1 eV or more lies 1.03 eV higher.", "Some polarisation reaches 1 per μm at 3.71 eV, and each has done so by 5.18 eV. But they don't all reach it at once until 5.74 eV.", "Up to 11 eV, the mean ε₂, smoothed by 0.1 eV, has peaks of 3.0 at 4.0 eV, 4.2 at 5.0 eV and 2.5 at 6.3 eV.", "The remaining notes are on the crystal's structure and ground state.", "Its volume ends 6% smaller than in the measured structure from which it began. The calculation leaves out thermal and zero-point expansion."]}, "run_times": {"this_property": ["HSE06 single point with band energies (54 atoms, 3×3×3 k-mesh, bands at 8 k-points): 27 s on 32 vCPUs (AMD EPYC).", "r²SCAN+rVV10 single point with independent-particle optics (54 atoms, 36 k-points, 201 bands, k·p interpolation between the k-points): 44 s on 16 vCPUs (AMD EPYC).", "r²SCAN+rVV10 single point with independent-particle optics (54 atoms, 36 k-points, 1 k-point for the optics, 75 empty bands): 32 s on 16 vCPUs (AMD EPYC).", "Together these used 35 vCPU-minutes."]}}